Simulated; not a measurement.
{"step": "SiClI* → SiCl* + I*", "face": "δ-Ni₂Si(100)", "about": "Part of a network of reactions for the thermal atomic layer deposition of Ni2Si on itself. The slab was cut from the crystal at rev-vdW-DF2's lattice (a = 5.016, b = 3.715, c = 7.040 Å), and is 6.9 Å thick, with its lowest 44% of atoms held and Ni outermost. In rev-vdW-DF2 it had the lowest surface energy, by only 1 to 3%, of 57 endings of 9 low-index faces that aren't polar, each in its smallest cell, at chemical potentials midway between those of the film's equilibria with its two neighbouring solids. In rev-vdW-DF2's tests of this slab with Cl, CO and an adatom, a finer k-mesh than the energies' moved an energy of adsorption by up to 0.007 eV (0.5%), a wider cell (where the site was the same) by 0.009 eV (0.7%), and more held layers by 0.07 eV (5.0%), where the percentages are of those energies' mean size. The film is taken to be this form of the crystal, though it may grow in another, or be amorphous.", "method": "Plane-wave PAW DFT in our DFT code. rev-vdW-DF2 made the structures and vibrations, from starts that learned potentials proposed, and r²SCAN+rVV10, optB88-vdW and RPBE are single points on those structures. optB88-vdW is close kin to rev-vdW-DF2, so their agreement shows little, and RPBE has no dispersion, so it binds large fragments too weakly. A star marks what is adsorbed. Each fragment is alone in its cell on a clean face, where a film that grows is crowded and rough. Energies are electronic, with no zero-point energy unless they say so. The slab is Ni48Si24, with its lowest 32 atoms held, in a cell of 1.05 nm² by 22.5 Å, with a dipole correction. Its k-mesh is 2×2 shifted for structures and 3×3 for energies, which are extrapolated from a Gaussian smearing of 0.2 eV. Each energy had a search for lower electronic states. rev-vdW-DF2's also tested for a magnet, and the other methods have spin only where it found one. Wavenumbers are with the slab held still, so by the reduced mass the stretch of a bond to one of its atoms is too low, by up to about half where that atom is much the lighter. Reactants and products are each at their lowest found, and apart, from runs that aren't among those timed here. Atoms count as bonded within 1.22 times the sum of their covalent radii plus 0.1 Å, and hollows of different stacking aren't told apart.", "search": "The learned potential PET-MAD began 18 scans and 40 guesses with the bonds half made, and refined the lowest, which it also tried at 24 other places. Another learned potential climbed from 32 copies of the lowest tops. DFT tried 4 of the lowest paths, and a lower one may exist. Moves between sites and conformers are taken to be faster than the step. One calculator jumped between all these structures, which is the likely cause of any warning on its trajectory's energy.", "known_errors": ["Against 15 barriers of small molecules on Ru, Rh, Ir and NiAl, derived from measurements (three are those of functionals that match molecular beams, one of them RPBE), the mean absolute error was 0.41 eV (46% of the mean size) in rev-vdW-DF2, 0.50 (55%) in r²SCAN+rVV10, 0.35 (39%) in optB88-vdW and 0.16 (18%) in RPBE. On average rev-vdW-DF2 put the 7 from the gas 0.56 eV (77%) too low, the 5 splittings on the surface 0.29 eV (31%) too low and the 3 recombinations 0.28 eV (22%) too high. In rev-vdW-DF2, 29 differences between them of over 0.2 eV (0.87 on average) were 58% off, and 86% had the right sign. So rev-vdW-DF2 missed our pass mark (0.2 eV and 25%, with differences under 50% off and 85% right in sign). RPBE met it. Trends between faces are barely tested. No measured case had a halogen, a precursor or a large ligand, or was on Mo or a silicide.", "A random 162 steps were searched again on PET-MAD alone, about three times as hard and from another seed. In rev-vdW-DF2 its top was over 0.1 eV lower (about 14% of a typical barrier) in 24, and that much higher in 11. Only 10 of the lower ones were converged saddles that lead to the products, and those were at most 0.5 eV lower.", "As a test of the program alone, VASP made r²SCAN+rVV10 single points on the same structures for 1099 steps of smaller fragments without spin. Its barriers differed from our DFT code's by a mean 0.004 eV (0.6% of their mean size), and by at most 0.03."], "outcome": "The top is a saddle that was converged on DFT's forces, with a negative curvature along its mode. DFT relaxations from its two sides gave the structures before and after it. Those could stop at 0.05 eV/Å, so either may be a shelf and no true minimum.", "top_above_the_reactants_eV": {"rev-vdW-DF2": 0.44, "r²SCAN+rVV10": 0.53, "optB88-vdW": 0.39, "RPBE": 0.34, "range": "0.19 eV, 45% of their mean size (0.14 eV without RPBE)"}, "rates": {"about": "By transition-state theory, at kT/h over the highest in free energy of the top and the two sides, with no tunnelling, diffusion or count of equivalent paths. Where two fragments meet, a constant is per site, and is to be multiplied by both coverages. The adsorbate's atoms vibrate harmonically on a rigid slab, with imaginary modes and those under 50 cm⁻¹ raised to that, which understates the entropy of what is loosely bound.", "°C": [200, 300, 400], "forward": {"rev-vdW-DF2_zero_point_change_to_the_top_eV": -0.01, "rev-vdW-DF2_prefactor_over_the_top_at_300_°C_per_s": "5.0e+12", "log10_rate_constant_per_s": {"rev-vdW-DF2": [8.1, 8.9, 9.5], "r²SCAN+rVV10": [7.1, 8.1, 8.8], "optB88-vdW": [8.7, 9.4, 9.9], "RPBE": [9.2, 9.8, 10.2], "range": [2.1, 1.7, 1.4], "range_without_RPBE": [1.6, 1.3, 1.1]}}, "backward": {"rev-vdW-DF2_zero_point_change_to_the_top_eV": -0.01, "rev-vdW-DF2_prefactor_over_the_top_at_300_°C_per_s": "4.4e+12", "log10_rate_constant_per_s": {"rev-vdW-DF2": [5.5, 6.7, 7.6], "r²SCAN+rVV10": [5.5, 6.7, 7.6], "optB88-vdW": [5.7, 7.0, 7.8], "RPBE": [4.3, 5.8, 6.8], "range": [1.4, 1.2, 1.0], "range_without_RPBE": [0.2, 0.3, 0.2]}}}, "in_rev-vdW-DF2": {"apart": {"SiClI*": "Si to 3 Ni and 1 Si; I to 2 Ni", "I*": "I to 2 Ni", "SiCl*": "Si to 4 Ni and 1 Si"}, "along_the_path": {"before": {"eV_against_the_top_on_the_structures_mesh": -0.24, "parting_Si2–I3_Å": 2.77, "bonded": "Si to 2 Ni and 1 Si; I to 2 Ni"}, "top": {"eV_against_the_top_on_the_structures_mesh": 0.0, "parting_Si2–I3_Å": 4.6, "bonded": "Si to 2 Ni and 1 Si; I to 2 Ni"}, "after": {"eV_against_the_top_on_the_structures_mesh": -0.42, "parting_Si2–I3_Å": 5.73, "bonded": "Si to 4 Ni and 1 Si; I to 2 Ni"}}, "at_the_top": {"bonds_to_the_slab_Å": {"Si2–Ni(s)": [2.18, 2.21], "Si2–Si(s)": [2.55], "I3–Ni(s)": [2.55, 2.58]}, "own_bonds_Å": {"Cl1–Si2": 2.07}, "bader_charge_e": 0.03, "bader_charges_e": {"Cl1": -0.71, "Si2": 0.99, "I3": -0.25}, "work_function_eV": {"clean": 4.95, "with_it": 5.12}, "d_band_centre_of_the_bonded_atoms_when_clean_eV": -1.48, "largest_move_of_a_slab_atom_Å": 0.36, "wavenumbers_cm-1": "29 38 47 57 63 126 196 211 564", "structure_Å": "Cl1 0.00 0.00 2.96; Si2 -1.23 0.21 1.32; I3 -4.45 3.42 2.04; Si(s) -0.66 -0.73 -0.99; Ni(s) -1.14 1.49 -0.49; Ni(s) -2.88 -0.36 0.02; Ni(s) -3.85 4.05 -0.39; Ni(s) -5.58 2.22 0.09"}}, "doubts": ["Some of these results are doubtful; see the notes after them."], "notes_on_the_results": {"doubts": ["On a rigid slab the saddle has no imaginary mode, so its lowest one is left out of the rates."]}, "run_times": ["a search for a fragment's poses with the learned potential PET-MAD (75 atoms): 332 s on 16 vCPUs (AMD EPYC).", "a search for a step's saddles with the learned potential PET-MAD (75 atoms): 707 s on 16 vCPUs (Intel Xeon).", "rev-vdW-DF2 search for a saddle and its ends in our DFT code, with the learned potential PET-MAD choosing the steps, 2 runs (75 atoms): 306 to 745 s each on 16 vCPUs (AMD EPYC, Intel Xeon).", "rev-vdW-DF2 relaxation of a slab in our DFT code (72 atoms): 23 s on 16 vCPUs (AMD EPYC).", "rev-vdW-DF2 single point on a slab in our DFT code, with a search for lower electronic states, 3 runs (72 to 75 atoms): 21 to 219 s each on 16 vCPUs (AMD EPYC).", "r²SCAN+rVV10 single point on a slab in our DFT code, with a search for lower electronic states, 2 runs (72 to 75 atoms): 89 to 399 s each on 16 vCPUs (AMD EPYC, Intel Xeon).", "optB88-vdW single point on a slab in our DFT code, with a search for lower electronic states, 2 runs (72 to 75 atoms): 32 to 168 s each on 16 vCPUs (AMD EPYC, Intel Xeon).", "RPBE single point on a slab in our DFT code, with a search for lower electronic states, 2 runs (72 to 75 atoms): 26 to 34 s each on 16 vCPUs (AMD EPYC).", "searches for saddles and their ends with a learned potential, and not DFT (75 atoms): 26 s on one shared H100.", "rev-vdW-DF2 force constants of an adsorbate by finite differences in our DFT code (75 atoms): 178 s on 16 vCPUs (AMD EPYC)."]}